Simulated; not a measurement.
{"formula": "BaTiO3", "space_group": "R3m", "property": "a dopant's or impurity's charge states, levels and formation energy", "of": {"defect": "interstitial Al"}, "series": ["Guests between the atoms in BaTiO3 (R3m)", "Al between the atoms in different crystals"], "results": {"r²SCAN": {"method": {"name": "r²SCAN supercell at one k-point, searched from several starting structures in PBEsol, corrected for its size, and set against HSE06's band edges, with the energies of the states that are stable or nearly so from a larger supercell of 130 atoms", "program": "VASP 6.6.1 for the supercells and the alignment of the band edges, and our DFT code for the host's permittivities, gap in HSE06 and competing phases, with our own scripts for the search, the relaxations and the size correction", "known_error": "As it's run here, against 10 measured levels of interstitials (all in Si or Ge), this method was 0.08 eV off on average, or 7% of the gap (18% at worst), where guessing mid-gap is 27% off. Any that it didn't find in the gap (2) count as at its edge. That passed our mark. The tests of the method as it's run here weren't blind: the calculation, and our rules for which values count, were refined after results on those cases had been seen, though nothing was fitted to them. Formation energies were checked only for 8 interstitial 3d metals in Si, and were 0.43 eV (16%) from measured ones on average, and mostly too low.", "formation_energies": "They are VASP's, all lowered by 0.37 eV, which is our DFT code's difference from it on single points at a charge of +3, each with its own elements. That is because VASP's PAW files here are lighter. The codes' difference can change with the guest's valence and bonds, so at another charge most of that shift may not apply."}, "values": {"host_band_gap_in_HSE06_eV": 3.96, "stable_charges": [3, 2, 1], "further_charges_may_be_stable": true, "transition_levels": [{"charges": "+3/+2", "rests_on": "the carrier's orbital in the distorted cell without it, which avoids self-interaction", "above_valence_band_eV": 3.39, "below_conduction_band_eV": 0.56}, {"charges": "+2/+1", "above_valence_band_eV": null, "below_conduction_band_eV": null}], "formation_energy_with_fermi_level_at_valence_band_top_eV": {"+3": -6.33, "+2": -2.94, "+1": null}, "formation_energy_with_fermi_level_in_mid_gap_eV": -0.39, "growth_for_these_energies": {"favours_the_defect": "most", "chemical_potentials_from_elements_at_0_K_eV": {"Al": -0.63}, "in_equilibrium_with": ["solid Ti₃Al₂O from Alexandria", "solid Ba₂TiO₄ from the Materials Project", "solid BaAl₂O₄ from the Materials Project"]}, "unpaired_electrons": {"+3": 0, "+2": 1}, "capture_of_a_carrier": {"charge_before": 2, "captures": "hole", "zero_phonon_line_eV": 3.39, "relaxation_energy_eV": 0.6, "mean_phonon_energy_meV": 74, "huang_rhys_factor": 8.2, "classical_barrier_to_nonradiative_capture_eV": 3.22, "emission_peak_if_radiative_eV": 2.79, "emission_width_at_300_K_eV": 0.53}}, "bader_charges": {"method": "Bader's partition of r²SCAN's density in our DFT code, on VASP's structures and spins, in units of e. They are usually much smaller than formal charges.", "by_the_cell's_charge": {"+3": {"guest": 2.54, "nearest_neighbours": [{"element": "O", "count": 4, "mean_charge": -1.47, "in_the_perfect_crystal": -1.29}]}}}, "second_code": {"method": "Our DFT code repeated the stable states in r²SCAN as single points on VASP's structures and spins, with its own PAW files and its own energies of the elements. It then searched each for a lower electronic state, with the spin free and the atoms held. The structures, the band edges, any change in a larger supercell and any hydrogen-like estimate are taken from the first calculation, so those aren't checked. For a localised carrier only the closed shell at its structure was repeated, since its energy is taken from that.", "levels_above_valence_band": {"(+3/+2)": {"VASP_eV": 3.39, "dft_eV": 3.41, "difference_as_percent_of_the_gap": 0.5}}, "formation_energy_from_the_elements_in_mid_gap": {"dft_eV": -1.02, "difference_as_percent": -56.7}, "search_by_charge": {"+3": "It found no state more than 0.05 eV lower."}}}, "HSE06": {"method": {"name": "HSE06 supercell at one k-point, with the atoms relaxed from where r²SCAN left them after a search in PBEsol, and corrected for its size, with r²SCAN's changes of energy in a larger supercell of 130 atoms", "program": "Our DFT code, after the semilocal runs in VASP 6.6.1, with our own scripts for the search, the relaxations and the size correction", "known_error": "As it's run here, against 9 measured levels of interstitials (all in Si or Ge), this method was 0.13 eV off on average, or 12% of the gap (28% at worst), where guessing mid-gap is 26% off. Any that it didn't find in the gap (2) count as at its edge. That missed our pass mark, since it lacked over a fifth of the levels. It gave no value for 1 more. The tests of the method as it's run here weren't blind: the calculation, and our rules for which values count, were refined after results on those cases had been seen, though nothing was fitted to them."}, "values": {"host_band_gap_eV": 4.16, "stable_charges": null, "transition_levels": [{"charges": "+3/+2", "above_valence_band_eV": 3.35, "below_conduction_band_eV": 0.81}, {"charges": "+2/+1", "above_valence_band_eV": null, "below_conduction_band_eV": null}, {"charges": "+1/0", "above_valence_band_eV": null, "below_conduction_band_eV": null}]}}, "DD-RSH-CAM": {"method": {"name": "DD-RSH-CAM supercell at one k-point, with the atoms relaxed from where r²SCAN left them after a search in PBEsol, and corrected for its size, with r²SCAN's changes of energy in a larger supercell of 130 atoms", "program": "Our DFT code, after the semilocal runs in VASP 6.6.1, with our own scripts for the search, the relaxations and the size correction", "known_error": "As it's run here, against 9 measured levels of interstitials (all in Si or Ge), this method was 0.23 eV off on average, or 20% of the gap (54% at worst), and mostly too high, where guessing mid-gap is 26% off. Any that it didn't find in the gap (2) count as at its edge. That missed our pass mark, since it lacked over a fifth of the levels. It gave no value for 1 more. The tests of the method as it's run here weren't blind: the calculation, and our rules for which values count, were refined after results on those cases had been seen, though nothing was fitted to them."}, "values": {"host_band_gap_eV": 5.19, "stable_charges": null, "transition_levels": [{"charges": "+3/+2", "above_valence_band_eV": 3.64, "below_conduction_band_eV": 1.55}, {"charges": "+2/+1", "above_valence_band_eV": null, "below_conduction_band_eV": null}, {"charges": "+1/0", "above_valence_band_eV": null, "below_conduction_band_eV": null}]}}}, "formation_energy_from_the_elements_in_mid_gap": {"about": "The guest comes from its element at 0 K, and any atom that it replaces returns to its own, so no compound limits their chemical potentials. The Fermi level is in the middle of HSE06's gap, and each method has its own lowest charge there. The elements have r²SCAN's structures and magnetic orders in each method, but for weak moments and moves worth under 0.05 eV, and any change that r²SCAN found in a larger supercell is added in each. Unless it's noted otherwise, the r²SCAN and rev-vdW-DF2 values are VASP's, shifted by our DFT code's difference from it on single points in r²SCAN. The HSE06 value comes from the same code and supercells as its levels, with no dispersion forces. The rev-vdW-DF2 value comes from single points in VASP on r²SCAN's structures and spins, at each charge within 0.5 eV of the lowest in r²SCAN. HSE06's and rev-vdW-DF2's formation energies haven't been checked against measurements. The shift of VASP's values is 0.37 eV downwards.", "r²SCAN": {"program": "VASP, shifted towards our DFT code", "charge": 3, "energy_eV": -1.02}, "HSE06": {"program": "our DFT code", "charge": 3, "energy_eV": -1.01, "by_charge_with_fermi_level_at_valence_band_top_eV": {"+3": -7.25, "+2": -3.9}}, "rev-vdW-DF2": {"program": "VASP, shifted towards our DFT code", "charge": 3, "energy_eV": -0.61}, "agreement": {"on_the_sign": "they agree", "spread_eV": 0.41, "spread_as_percent_of_the_mean_size": 47}}, "explaining_quantities": {"about": "These are for the first supercell, and the charges that came out stable, except those whose energy is only an estimate. Each functional relaxes from the last one's structure, and stops once it's predicted to gain under 8 meV more (16 in r²SCAN, after its first step), so distances may be a few hundredths of an Å off its own minimum, or still the last one's. One k-point can split bonds that should be equal, by as much as 6% for a soft centre in a narrow gap, and so a splitting of that size doesn't show a real distortion. A guest's move off its site may be false too. Orbitals are Kohn–Sham ones at the supercell's one k-point, which misses the band edges, and count from that functional's own valence-band top with no correction for the cell's charge, so they aren't transition levels. The nearest atoms needn't all be bonded.", "host_band_edges_on_r²SCAN's_structure_with_the_mean_potentials_aligned": {"r²SCAN": {"valence_band_top_eV": 0.0, "conduction_band_bottom_eV": 2.83}, "HSE06": {"valence_band_top_eV": -0.73, "conduction_band_bottom_eV": 3.23}}, "host_static_permittivity_in_r²SCAN_principal_values": [23.8, 46.5, 46.5], "r²SCAN": {"moments_and_shares": "within VASP's atomic spheres", "by_charge": {"+3": {"nearest_atoms_Å": {"O": [1.78, 1.79, 1.79, 1.79]}, "largest_move_of_a_host_atom_Å": 0.58, "the_cell's_moment_μB": 0, "highest_filled_orbital": {"eV": -0.11, "percent_on_the_guest": 0}, "lowest_empty_orbital": {"eV": 2.7, "percent_on_the_guest": 0}}, "+2": {"nearest_atoms_Å": {"O": [1.79, 1.79, 1.79, 1.79]}, "largest_move_of_a_host_atom_Å": 0.59, "percent_of_the_trapped_carrier_on_the_guest": 0}}}, "HSE06": {"moments_and_shares": "Hirshfeld's and Voronoi's, in our DFT code", "by_charge": {"+3": {"is_settled": false, "nearest_atoms_Å": {"O": [1.79, 1.79, 1.8, 1.8]}, "largest_move_of_a_host_atom_Å": 0.62, "the_cell's_moment_μB": 0, "highest_filled_orbital": {"eV": -0.08, "percent_on_the_guest": 0}, "lowest_empty_orbital": {"eV": 4.15, "percent_on_the_guest": 0}}, "+2": {"is_settled": false, "nearest_atoms_Å": {"O": [1.79, 1.79, 1.79, 1.79]}, "largest_move_of_a_host_atom_Å": 0.63, "the_cell's_moment_μB": 1, "moment_on_the_guest_μB": 0.01, "highest_filled_orbital": {"eV": 2.69, "percent_on_the_guest": 1}, "lowest_empty_orbital": {"eV": 4.21, "percent_on_the_guest": 0}}}}, "DD-RSH-CAM": {"moments_and_shares": "Hirshfeld's and Voronoi's, in our DFT code", "by_charge": {"+3": {"is_settled": false, "nearest_atoms_Å": {"O": [1.78, 1.78, 1.79, 1.79]}, "largest_move_of_a_host_atom_Å": 0.62, "the_cell's_moment_μB": 0, "highest_filled_orbital": {"eV": -0.08, "percent_on_the_guest": 0}, "lowest_empty_orbital": {"eV": 5.2, "percent_on_the_guest": 0}}, "+2": {"is_settled": false, "nearest_atoms_Å": {"O": [1.78, 1.78, 1.78, 1.78]}, "largest_move_of_a_host_atom_Å": 0.63, "the_cell's_moment_μB": 1, "moment_on_the_guest_μB": 0.01, "highest_filled_orbital": {"eV": 2.07, "percent_on_the_guest": 1}, "lowest_empty_orbital": {"eV": 5.26, "percent_on_the_guest": 0}}}}}, "structure": {"host": {"relaxed_in": "r²SCAN", "relaxed_by": "our DFT code", "cell": {"a": 5.68, "c": 6.994}, "sites": [["Ba", "3a", 0, 0, 0], ["Ti", "3a", 0, 0, 0.4865], ["O", "9b", 0.1634, 0.8366, 0.3496]], "starting_structure": "a measured one from the Crystallography Open Database"}, "defect_in_r²SCAN": {"supercell_vectors_Å": [[-5.68, 6.558, -4.663], [2.84, 8.198, 4.663], [5.68, 6.558, -4.663]], "the_16_nearest_atoms_from_the_guest_by_charge_Å": {"+3": [["O", 0.0, -1.46, 1.02], ["O", 1.26, 0.74, 1.03], ["O", -1.28, -0.72, -1.03], ["O", -0.02, 1.47, -1.02], ["Ba", -1.83, 1.07, 1.4], ["Ba", 1.81, -1.03, -1.49], ["Ti", 1.56, -0.9, 2.33], ["Ti", -1.37, -2.61, -0.11], ["Ti", 1.56, 2.5, -0.1], ["Ti", -1.37, 0.8, -2.5], ["O", 0.01, 0.01, -3.44], ["O", 2.81, -1.62, 1.15], ["O", 2.81, 1.66, -1.17], ["O", -0.01, -3.27, -1.18], ["O", -0.06, 0.03, 3.48], ["O", -2.92, -1.57, 1.22]], "+2": [["O", -0.01, 1.47, -1.02], ["O", 1.26, 0.74, 1.03], ["O", -0.01, -1.47, 1.02], ["O", -1.28, -0.75, -1.01], ["Ba", -1.83, 1.04, 1.44], ["Ba", 1.82, -1.06, -1.45], ["Ti", 1.54, -0.9, 2.3], ["Ti", -1.37, 0.78, -2.47], ["Ti", 1.58, 2.47, -0.06], ["Ti", -1.36, -2.63, -0.07], ["O", 0.02, -0.02, -3.4], ["O", 2.83, 1.63, -1.13], ["O", -2.87, 1.64, -1.08], ["O", 0.0, -3.29, -1.14], ["O", 2.84, -1.66, 1.17], ["O", -0.04, 3.29, 1.25]]}}}, "notes": {"on all the methods": ["Charges from +3 to +1 were calculated, in a supercell of 60 atoms whose images lie 9.8 Å apart. There, at one mean-value k-point, away from Γ, VASP relaxed 24 defect structures with PBEsol, and then, with r²SCAN, the best at each charge that the defect held. A relaxation stops, often at its first step in the second functional, once it is predicted to gain under 4 meV more in the first or 8 meV in the second (16 after its first step), and that gain is counted. One that runs out of steps may have up to 50 meV left. The size correction (after Kumagai and Oba) uses a static permittivity of 24 to 47 by axis. Of the structures in PBEsol, 12 began from random places, at a charge of +3. Where PBEsol left other forms near the best there, the lowest few were relaxed in r²SCAN too. That stage, with its finds carried to nearby charges, lowered the first supercell's own state by 0.13 eV at +3.", "Only its likeliest places and some random ones were calculated, so a lower one may have been missed.", "A guest that takes a host atom's site, and leaves that atom between the others, can count as this defect too, but the search often misses such forms. The values aren't compared with those of the two as separate defects, which may cost less.", "Only the nearest neighbours are listed, so longer bonds may be left out.", "Every value leaves out spin–orbit coupling, which in r²SCAN hardly changes the host's gap.", "The host was relaxed with its symmetry kept. On a coarser k-mesh that both codes took, VASP's gap with the supercell's PAW files differs from our DFT code's in HSE06 by −0.079 eV (−2.0%), and in DD-RSH-CAM by −0.089 eV (−1.8%). The conduction-band bottom is set by our DFT code's gap, so depths below it from VASP's cells would change by as much against VASP's own.", "DD-RSH-CAM's share of exact exchange comes from the electronic permittivity in r²SCAN, and wasn't made self-consistent. Fitted to the screening in the random-phase approximation on r²SCAN's bands, its inverse range is 1.46 Å⁻¹.", "The search can still miss a lower structure. In 91 settled defects of a random sample, twelve further random starting structures at each charge that they held lowered the least energy at some Fermi level by over 0.1 eV in 11, in r²SCAN's first supercell. The median of those falls was 0.4 eV (17% of the gap), and the largest 1.9 eV. Counting unstable charges too, 27 of 424 states fell by over 0.1 eV. This record's values include no such further random structures.", "At a charge of +3, the stage with random starts replaced the search's earlier state, for a gain of under 0.5 eV. That earlier state didn't go on to any larger supercell or hybrid, where it could be the lower. ", "To scale any error here, 0.1 eV is 2.5% of this crystal's gap in HSE06. The tests and other runs of ours that the methods' notes cite mostly used earlier builds of the programs."], "on r²SCAN": ["Aligned by the mean electrostatic potential, HSE06's valence-band top lies 0.73 eV below r²SCAN's, and its conduction-band bottom 0.41 eV above r²SCAN's, whose gap is 2.83 eV with the supercell's settings. Unless it is said below, a deep level stays put while those edges move, so its depth changes by that edge's shift.", "With r²SCAN, VASP also relaxed the states that are stable or nearly so in a larger supercell, of 130 atoms whose images lie 12.7 Å apart, and corrected them likewise. That changed their energies by +0.28 eV at +3 and −0.01 eV at +2 with the electron trapped. The results include those changes, while the structures are the first cell's. Any other charge takes the change of the nearest one that was repeated without a trapped carrier. Counting from the valence-band top, the first cell alone gave (+3/+2) at 3.69 eV; (+2/+1) not settled; (+1/0) not settled. A still larger cell might move (+3/+2) and the formation energy by up to as much again, either way.", "At the level (+3/+2) the electron is localised on a single Ti (one with 6 O neighbours), though it is at the point of spreading. Its energy is taken from the orbital that it fills, in the distorted cell with that orbital empty, since r²SCAN would spread it out, and moves with the conduction-band bottom from r²SCAN to HSE06. The level (+2/+1) isn't given: a further electron may well be held like the one before it, but this method can't show how deeply. It isn't known whether the defect can turn negative.", "At a charge of +3, it has 4 O at 1.79 Å. At a charge of +2 the defect has the localised electron. 66% of its orbital is on one Ti, with 18% in all on two more Ti nearby. The first Ti's 6 bonds to O, of 1.86 to 2.20 Å, change by between −0.02 and +0.15 Å.", "From its element at 0 K, whatever else that would form, it costs 0.63 eV less.", "At a charge of +2 the defect can capture a hole from the valence-band top, which frees 3.39 eV. The atoms then move, by 1.5 amu^½ Å in mass-weighted distance, and give 0.60 eV to phonons, so the emission peaks at 2.79 eV. That relaxation includes its change of −0.25 eV from the first supercell to the larger one in r²SCAN. Of the first supercell's 0.85 eV, 0.39 eV is the correction for the cell's size, mostly for the ions' polarisation beyond it. The motion and its forces are only those within the cell. By the forces that set off that motion, the phonons' mean energy is 74 meV, and so the Huang–Rhys factor is 8.2. That makes the band 0.50 eV wide at half its height in the cold, and 0.53 eV at 300 K. The two states' parabolas cross 3.2 eV up, which is the classical barrier to capture without light. Any error in HSE06's gap passes into these energies. Stiff modes rule the phonons' mean energy, so the Huang–Rhys factor is a lower bound. The hole is taken from its band's edge, though by this method it first traps itself in this crystal, by 0.28 eV, which would lower the zero-phonon line by as much. In our tests of an earlier version of this method in GaN, emission peaks were 0.15 to 0.9 eV too low, or 4 to 26% of its gap.", "By this method an electron also traps itself in the perfect crystal, by 0.26 eV, so no more than the rest of its depth binds it to the defect. Whether a charge more negative than +1 is stable isn't known, since that turns on an energy that this method can't give.", "These numbers aren't settled, and are only for information. With the Fermi level at the valence-band top, the formation energy came out at 0.96 eV or less at a charge of +1 and 4.90 eV or less at 0. A bound isn't a run's energy, but that of the next charge with a weakly bound carrier added.", "O₂ is taken as no richer than at 1000 K and 1 bar, and all else is at 0 K. With the Fermi level less than 2.11 eV above the valence-band top its energy is below zero, so it would form until it had pushed the Fermi level back.", "In such a compound of Ti, HSE06's gap may be too wide as well as too narrow, and the levels' depths err with it. The edges' error also passes into the formation energies of charged states, and of those with a shallow or localised carrier.", "The chemical potentials rest on energies at 0 K in r²SCAN, by our DFT code, of the elements, the host and any competing phases, each relaxed within its symmetry and searched for lower magnetic states in small cells. Those phases were picked from lists of known and predicted crystals by earlier calculations and learned potentials' estimates, so one may have been missed. Unmeasured cells that seem to be only the host with a little of the guest weren't counted.", "The potentials depend on a compound of which our lists have no measured structure. If it isn't really so stable, the defect would usually cost less."], "on HSE06": ["Our DFT code then relaxed the perfect cell and two of the defect's structures in HSE06, on the same lattice. The perfect cell's atoms moved by up to 0.04 Å, which gained 0.24 eV, and the defect's structures were given the same moves beforehand. The valence-band top and the gap of 4.16 eV are HSE06's by our DFT code for the crystal's own cell, whose atoms were relaxed likewise, but on a k-mesh and with its symmetry kept. That widened the gap by 0.20 eV.", "At each structure's end our DFT code searched for a lower electronic state, with the net spin free. The atoms were held in that search, so it can miss a state that is lower only once they have moved. For the states that count it found none more than 0.03 eV lower.", "With r²SCAN, VASP also relaxed the states that are stable or nearly so in a larger supercell, of 130 atoms whose images lie 12.7 Å apart, and corrected them likewise. That changed their energies by +0.28 eV at +3 and −0.01 eV at +2. HSE06 wasn't run in that cell, and its energies at those charges are given the same changes. A still larger cell might move a level by up to as much again, either way. Any other charge takes the change of the nearest one that was repeated without a trapped carrier. Where its own electron is spread and not trapped, that state takes the change of the one without it.", "As the Fermi level rises through the gap, the defect's charge seems to go from +3 to +2, then +1, then 0. (+3/+2) lies 3.35 eV above the valence-band top and 0.81 eV below the conduction-band bottom. (+2/+1) isn't settled: at a charge of +1, a further electron may well be held like the one before it, but this method can't show by how much. (+1/0) isn't settled: at a charge of +1, a further electron may well be held like the one before it, but this method can't show by how much. It isn't known whether the defect can turn negative.", "Counting from the valence-band top, the study from r²SCAN's energies, in HSE06's gap of 3.96 eV on r²SCAN's structure, has (+3/+2) at 3.39 eV; (+2/+1) not settled; (+1/0) not settled. That study's energy at a charge of +2 isn't plain r²SCAN's, whose self-interaction tends to spread a carrier. The trapped electron's energy is taken from its orbital, as calculated in the same structure without that carrier. Not all of that study's levels are settled.", "At a charge of +3, it has 4 O at 1.79 Å. At a charge of +2, with one unpaired electron and 76% of the atoms' spin on one Ti, it has 4 O at 1.79 Å.", "The defect's own relaxation in HSE06 gained 0.08 eV at +3 and 0.12 eV at +2. With self-interaction taken out, the study in r²SCAN traps an electron 0.57 eV from the conduction-band bottom, at a charge of +2. Methods can differ by half an eV or more on such a carrier, even on one structure.", "At a charge of +2 the defect can capture a hole from the valence-band top, which frees 3.35 eV. Its luminescence isn't settled, since the larger supercell changed its two charges' energies unequally, and gave no relaxation energy that applies to it. The atoms then move, by 1.6 amu^½ Å in mass-weighted distance. Any error in HSE06's gap passes into these energies.", "In such a compound of Ti, HSE06's gap may be too wide as well as too narrow, and the levels' depths err with it."], "on DD-RSH-CAM": ["Our DFT code then relaxed the perfect cell and two of the defect's structures in DD-RSH-CAM, on the same lattice. The perfect cell's atoms moved by up to 0.04 Å, which gained 0.33 eV, and the defect's structures were given the same moves beforehand. The valence-band top and the gap of 5.19 eV are DD-RSH-CAM's by our DFT code for the crystal's own cell, whose atoms were relaxed likewise, but on a k-mesh and with its symmetry kept. That widened the gap by 0.26 eV. DD-RSH-CAM's share of exact exchange falls from 100% at short range to 19% at long range, which is the inverse of the crystal's electronic permittivity, and is half way between at 0.3 Å. Where a band edge is made of d levels whose shell isn't full, DD-RSH-CAM's gap can be far too wide: by 1 to 3 eV in the monoxides from MnO to NiO (Liu et al., 2020, J. Phys.: Condens. Matter 32, 015502). In our tests it is 0.7 eV too wide in TiO₂, whose shell is empty, and in LiCoO₂, whose cobalt has no moment, it is 6.5 eV where HSE06 gives 4.2.", "At each structure's end our DFT code searched for a lower electronic state, with the net spin free. The atoms were held in that search, so it can miss a state that is lower only once they have moved. For the states that count it found none more than 0.03 eV lower.", "With r²SCAN, VASP also relaxed the states that are stable or nearly so in a larger supercell, of 130 atoms whose images lie 12.7 Å apart, and corrected them likewise. That changed their energies by +0.28 eV at +3 and −0.01 eV at +2. DD-RSH-CAM wasn't run in that cell, and its energies at those charges are given the same changes. A still larger cell might move a level by up to as much again, either way. Any other charge takes the change of the nearest one that was repeated without a trapped carrier. Where its own electron is spread and not trapped, that state takes the change of the one without it.", "As the Fermi level rises through the gap, the defect's charge seems to go from +3 to +2, then +1, then 0. (+3/+2) lies 3.64 eV above the valence-band top and 1.55 eV below the conduction-band bottom. (+2/+1) isn't settled: at a charge of +1, a further electron may well be held like the one before it, but this method can't show by how much. (+1/0) isn't settled: at a charge of +1, a further electron may well be held like the one before it, but this method can't show by how much. It isn't known whether the defect can turn negative.", "Counting from the valence-band top, the study from r²SCAN's energies, in HSE06's gap of 4.0 eV, has (+3/+2) at 3.39 eV; (+2/+1) not settled; (+1/0) not settled. That puts (+3/+2) 0.57 eV below HSE06's conduction-band bottom. That study's energy at a charge of +2 isn't plain r²SCAN's, whose self-interaction tends to spread a carrier. The trapped electron's energy is taken from its orbital, as calculated in the same structure without that carrier. Not all of that study's levels are settled.", "At a charge of +3, it has 4 O at 1.78 Å. At a charge of +2, with one unpaired electron and 82% of the atoms' spin on one Ti, it has 4 O at 1.78 Å.", "The defect's own relaxation in DD-RSH-CAM gained 0.13 eV at +3 and 0.22 eV at +2. With self-interaction taken out, the study in r²SCAN traps an electron 0.57 eV from the conduction-band bottom, at a charge of +2. Methods can differ by half an eV or more on such a carrier, even on one structure.", "At a charge of +2 the defect can capture a hole from the valence-band top, which frees 3.64 eV. Its luminescence isn't settled, since the larger supercell changed its two charges' energies unequally, and gave no relaxation energy that applies to it. The atoms then move, by 1.8 amu^½ Å in mass-weighted distance. Any error in DD-RSH-CAM's gap passes into these energies."]}, "run_times": ["HSE06 single point, with a search for lower states, in our DFT code, 2 runs (60 to 61 atoms): 128 to 482 s each on 8 vCPUs (Intel Xeon).", "HSE06 relaxation, with a search for lower states, in our DFT code, 3 runs (60 to 61 atoms): 485 to 975 s each on 8 vCPUs (AMD EPYC, Intel Xeon).", "HSE06 band edges of the host in our DFT code (5 atoms): 7 s on 16 vCPUs (AMD EPYC).", "HSE06 relaxation of the host's own cell in our DFT code (5 atoms): 13 s on 8 vCPUs (AMD EPYC).", "HSE06 band edges of the host in our DFT code (5 atoms): 16 s on 8 vCPUs (Intel Xeon).", "DD-RSH-CAM single point, with a search for lower states, in our DFT code, 2 runs (60 to 61 atoms): 517 to 670 s each on 8 vCPUs (Intel Xeon).", "DD-RSH-CAM relaxation, with a search for lower states, in our DFT code, 3 runs (60 to 61 atoms): 395 to 2,010 s each on 8 vCPUs (AMD EPYC, Intel Xeon).", "DD-RSH-CAM band edges of the host in our DFT code (5 atoms): 13 s on 16 vCPUs (AMD EPYC).", "DD-RSH-CAM relaxation of the host's own cell in our DFT code (5 atoms): 23 s on 8 vCPUs (AMD EPYC).", "DD-RSH-CAM band edges of the host in our DFT code (5 atoms): 83 s on 8 vCPUs (Intel Xeon).", "HSE06 single point of a reference in our DFT code (1 atoms): 11 s on 8 vCPUs (AMD EPYC).", "r²SCAN single point, with a search for lower states, in our DFT code, 3 runs (60 to 61 atoms): 38 to 50 s each on 8 vCPUs (AMD EPYC, Intel Xeon).", "r²SCAN single point of a reference in our DFT code (1 atoms): 3 s on 8 vCPUs (AMD EPYC)."]}